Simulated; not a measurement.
{"formula": "AgIn5Te8", "space_group": "P-42m", "property": "dielectric response", "method": {"name": "r²SCAN perturbation theory for the field, and r²SCAN+rVV10 finite displacements for the vibrations, at 0 K", "program": "dft"}, "notes": ["In our tests on crystals that have gaps under 1.5 eV and no Pb or Bi, the electronic permittivity was up to 40% off.", "The indices and the reflectance, at normal incidence, hold well below the gap and above the vibrations, and the polarisability is by Clausius and Mossotti's relation. A single permittivity is a mean over directions, and the single index and the reflectance follow from the mean electronic permittivity. The principal indices are listed lowest first, and the birefringence is their spread.", "Tensors have x along a and y in the plane of a and b, and a Born tensor is that of the atom at its site's listed position, with a row for each direction of the field. An element's sites are numbered in the structure's order.", "The listed frequencies are harmonic, at Γ and transverse, with each degenerate set given once. Stability away from Γ wasn't calculated.", "The static permittivity is for a cell that keeps its shape, so it leaves out any part from a piezoelectric strain.", "The values leave out spin–orbit coupling.", "The remaining notes are on the crystal's structure and ground state.", "r²SCAN+rVV10 puts Cu's and Ag's filled d levels too high, so such a compound's gap is typically 0.6 to 1.1 eV too narrow, and can close.", "With spin–orbit coupling a gap in r²SCAN+rVV10 is usually too narrow, so it needn't be nearer the real one than the gap without."], "caution": "Some of these results are doubtful; see the notes after them.", "values": {"static_permittivity": 12.5, "electronic_permittivity": 9.36, "ionic_permittivity": 3.14, "refractive_index": 3.06, "principal_refractive_indices": [3.057, 3.057, 3.065], "birefringence": 0.008, "reflectance_below_the_gap": 0.257, "electronic_polarisability_Å3_per_formula_unit": 85.9, "static_permittivity_tensor": [[12.8, 0, 0], [0, 12.8, 0], [0, 0, 12.0]], "electronic_permittivity_tensor": [[9.35, 0, 0], [0, 9.35, 0], [0, 0, 9.4]], "born_charges_e": [{"site": "Ag", "mean": 1.02, "tensor": [[1.01, 0, 0], [0, 1.01, 0], [0, 0, 1.05]]}, {"site": "In1", "mean": 2.75, "tensor": [[2.6, 0, 0], [0, 2.6, 0], [0, 0, 3.03]]}, {"site": "In2", "mean": 2.79, "tensor": [[2.98, -0.44, 0], [0.54, 2.82, 0], [0, 0, 2.58]]}, {"site": "Te1", "mean": -2.09, "tensor": [[-2.07, 0.56, -0.42], [0.56, -2.07, -0.42], [-0.43, -0.43, -2.13]]}, {"site": "Te2", "mean": -1.64, "tensor": [[-1.73, 0.9, 0.2], [0.9, -1.73, 0.2], [0.02, 0.02, -1.47]]}], "infrared_active_frequencies_cm-1": [29, 35, 44, 44, 60, 64, 71, 102, 122, 122, 137, 145, 153, 166, 171, 175, 180], "permittivity_that_each_adds": [0.2, 0.04, 0.08, 0.11, 0.08, 0.0, 0.15, 0.02, 0.01, 0.35, 0.61, 0.0, 0.26, 0.29, 0.55, 0.05, 0.34], "other_optical_frequencies_cm-1": [41, 54, 54, 98, 116, 124, 131, 133, 170, 175, 191], "highest_polar_longitudinal_frequency_cm-1": 191}, "structure": {"cell": {"a": 6.23, "c": 12.595}, "sites": [["Ag", "1a", 0, 0, 0], ["In", "1b", 0.5, 0.5, 0.5], ["In", "4m", 0, 0.5, 0.244], ["Te", "4n", 0.2232, 0.2232, 0.3877], ["Te", "4n", 0.2727, 0.2727, 0.8883]], "relaxed_in": "r²SCAN+rVV10", "starting_structure": "a calculated one from the Materials Project"}, "ground_state": {"method": "r²SCAN+rVV10", "program": "dft", "energy_above_hull_meV_per_atom": 0, "magnetic_order": "none"}, "notes_on_the_results": {"notes": ["The least direct gap is only 0.74 eV in r²SCAN, whose gaps are usually too narrow, so the electronic permittivity and the figures that follow from it may be too large. In our tests r²SCAN's ε∞ was 7% above measurement in GaAs, but 29% in Cu₂O, whose band edge has d states.", "Of the 3.14 that the ions add to the mean permittivity, 0.61 comes from the vibration at 137 cm⁻¹ (kinetic energy 56% Te and 42% In), 0.55 from that at 171 cm⁻¹ (59% In and 41% Te) and 0.35 from that at 122 cm⁻¹ (53% Ag and 39% Te). The lowest vibration that adds 0.1 or more is at 29 cm⁻¹ (55% Te, 33% Ag and 12% In), and adds 0.20. The polar vibrations' mean frequency, weighted by what each adds and taken over inverse squares, is 77 cm⁻¹.", "The lowest optical vibration's kinetic energy is 55% Te, 33% Ag and 12% In, and the highest one's 65% In and 35% Te."], "on_the_method": {"known_error": "In our tests against measurements, in r²SCAN, electronic permittivities over 5, in transition metals' compounds, were typically 16% too high (12 crystals), and static ones under 20 in those compounds were 13% off (10, mostly measured at room temperature)."}}, "run_times": {"this_property": ["r²SCAN+rVV10 finite-difference Γ-point phonons with their ground state (14 atoms, 72 k-points): 3.0 min on 16 vCPUs (AMD EPYC).", "r²SCAN DFPT permittivity and Born charges with their ground state (14 atoms, 72 k-points, further k-points of its own for the field's response): 8 s on one H100 GPU.", "Together these used 47 vCPU-minutes and 8 s of an H100."]}}